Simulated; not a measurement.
{"material": "I4/mcm Ta₂B(101) on P6₃/mmc V₂AlC(0001)", "family": "joints between two conductors", "design": {"substrate": "V2AlC", "film": "Ta2B", "fit": 1}, "method": "One abrupt interface between two stoichiometric slabs in vacuum, at 0 K, with the film strained to the substrate. Indices are on the axes of each space group's standard setting. Each crystal was relaxed beforehand in r²SCAN+rVV10 in VASP. The learned potential PET-MAD ranked its faces and endings, and with D3 chose the arrangement, and but for magnetic metals and some other magnets set the film's thinning and inner displacements and each slab's far face, which DFT holds as they are. r²SCAN+rVV10 in our DFT code (PAW, 480 eV, dipole correction) relaxed up to 6 Å on each side of the interface, and the same atoms of each slab alone, for up to three pairs of endings. The values are those of the pair with the highest work of separation less the cost of its two cuts, which is the potential's less what the bare slabs gain in DFT.", "check_against_measurements": {"summary": "The works were compared with published values for 30 pairs. The 6 pairs of solid elements, whose values rest on estimated surface energies, were 0.27 J/m² off (root mean square), but the 24 of a metal on a carbide, nitride or boride, mostly measured as liquid drops and then raised by 28% (the median by which the solid metals' calculated surface energies exceed their liquids' measured surface tensions), were 1.3 J/m² too high on average, and their differences hardly beat predicting none (1.15 against 1.26 J/m²). The work functions of 41 faces, nearly all of elements, were 0.31 eV off, and 0.11 eV too low on average. Works between other compounds, and the distance, are unchecked. About a fifth of the library was added after this comparison: most of its magnets, ordered alloys and semimetals, every crystal of over 24 atoms, and those with Pr, Nd or a noble gas.", "properties": {"work of separation": {"bar": "missed, with an error in a change of 1.18 J/m², against a bar of 0.45 and 1.44 for predicting no change", "least_change_taken_as_resolved": "1.45 J/m²"}, "contact potential": {"bar": "missed, with an error in a change of 0.41 eV, against a bar of 0.30 and 0.82 for predicting no change", "least_change_taken_as_resolved": "0.45 eV"}}}, "warnings": ["Nothing tests how far the two crystals would react in time, or whether this interface could be grown. Other faces, endings or oxygen contents can give very different values."], "substrate": {"formula": "V2AlC", "space_group": "P6_3/mmc", "lattice_lengths_A": [2.88, 2.88, 13.097], "face": "(0001)", "cells_in_the_ending": 1, "outer_planes_before_relaxing": "V, C at 1.1 Å, V at 2.3 Å", "on_the_relaxed_bare_face": "each element's outermost atom lies at a depth of 0.0 Å for V, 1.0 Å for C and 4.4 Å for Al", "bare_work_function_eV": 4.9}, "film": {"formula": "Ta2B", "space_group": "I4/mcm", "lattice_lengths_A": [5.768, 5.768, 4.861], "face": "(101)", "cells_in_the_ending": 1, "outer_planes_before_relaxing": "Ta, B at 0.3 Å, Ta at 0.6 Å, Ta at 1.9 Å", "on_the_relaxed_bare_face": "each element's outermost atom lies at a depth of 0.0 Å for Ta and 0.5 Å for B", "note": "The lattice lengths are the unstrained crystal's, and the bare levels the strained film's.", "bare_work_function_eV": 3.65}, "fit": "4 cells of Ta₂B(101) on 12 of V₂AlC(0001), with [010] along [11-20], in 86.2 Å² and 180 atoms; the film is strained by −0.1% and −0.8% in the plane and +0.4% along its normal", "values": {"work_of_separation_J_per_m2": 4.91, "shortest_distance_across_A": 2.2, "contact_potential_eV": -1.26}, "standard_errors": {}, "definitions": {"work_of_separation_J_per_m2": "The energy to part the interface into two relaxed slabs, with the film still strained.", "shortest_distance_across_A": "The shortest distance between an atom of the substrate and one of the film.", "contact_potential_eV": "The film's work function less the substrate's, on the bare faces that join."}, "search": ["the learned potential PET-MAD, with D3's dispersion, relaxed 32 placings of 2 pairs of endings, and has a work of separation of 5.51 J/m² for this one", "V₂AlC ends, before relaxing and in one cell of its face, in V, C at 1.1 Å, V at 2.3 Å", "Ta₂B ends, before relaxing and in one cell of its face, in Ta, B at 0.3 Å, Ta at 0.6 Å, Ta at 1.9 Å"], "other_endings": [], "bonding": "shortest distance across 2.20 Å (B–V, the film's atom first); contacts within 1.17 times their covalent radii and 0.7 Å of both atoms' shortest: B–V 10.4 per nm² at 2.20–2.57 Å, Ta–V 18.6 per nm² at 2.37–3.10 Å", "structure": {"cell_A": [[-5.759, 0.0, 0.0], [0.0, -14.964, 0.0], [0.0, 0.0, 38.4]], "symbols": "Al V C V Al V C V Al V C V Al V C V Al V C V Al V C V Al V C V Al V C V Al V C V Al V C V Al V C V Al V C V Al V C V Al V C V Al V C V Al V C V Al V C V Al V C V Al V C V Al V C V Al V C V Al V C V Al V C V Al V C V Ta B Ta Ta B Ta Ta B Ta Ta B Ta Ta B Ta Ta B Ta Ta B Ta Ta B Ta Ta B Ta Ta B Ta Ta B Ta Ta B Ta Ta B Ta Ta B Ta Ta B Ta Ta B Ta Ta B Ta Ta B Ta Ta B Ta Ta B Ta Ta B Ta Ta B Ta Ta B Ta Ta B Ta Ta B Ta Ta B Ta Ta B Ta Ta B Ta", "substrate_atoms": 96, "positions_from_the_learned_potential_A": [[-4.32, -10.8, 6.89], [-2.88, -11.64, 9.1], [-4.32, -12.47, 10.22], [-4.32, -10.8, 11.35], [-2.88, -11.64, 13.5], [-4.29, -10.8, 15.75], [-4.31, -12.49, 16.85], [-2.94, -11.65, 18.13], [-1.44, -10.8, 6.89], [-5.76, -11.64, 9.1], [-1.44, -12.47, 10.22], [-1.44, -10.8, 11.35], [-0.0, -11.64, 13.5], [-1.45, -10.8, 15.74], [-1.47, -12.46, 16.83], [-0.02, -11.69, 17.92], [-2.88, -8.31, 6.89], [-1.44, -9.14, 9.1], [-2.88, -9.97, 10.22], [-2.88, -8.31, 11.35], [-1.44, -9.14, 13.5], [-2.89, -8.36, 15.66], [-2.86, -9.97, 16.9], [-1.35, -9.06, 17.95], [-4.32, -5.81, 6.89], [-2.88, -6.65, 9.1], [-4.32, -7.48, 10.22], [-4.32, -5.82, 11.35], [-2.88, -6.65, 13.5], [-4.34, -5.8, 15.6], [-4.35, -7.48, 16.7], [-2.92, -6.59, 17.72], [-5.76, -8.31, 6.89], [-4.32, -9.14, 9.1], [-5.76, -9.97, 10.22], [-5.76, -8.31, 11.35], [-4.32, -9.14, 13.5], [-0.0, -8.36, 15.64], [-5.72, -9.97, 16.84], [-4.28, -9.0, 18.0], [-1.44, -5.81, 6.89], [-5.76, -6.65, 9.1], [-1.44, -7.48, 10.22], [-1.44, -5.82, 11.35], [-0.0, -6.65, 13.5], [-1.43, -5.78, 15.63], [-1.46, -7.47, 16.69], [-0.03, -6.68, 17.84], [-2.88, -3.32, 6.89], [-1.44, -4.15, 9.1], [-2.88, -4.98, 10.22], [-2.88, -3.32, 11.35], [-1.44, -4.16, 13.5], [-2.87, -3.33, 15.66], [-2.85, -4.95, 16.73], [-1.42, -4.19, 18.11], [-4.32, -0.83, 6.89], [-2.88, -1.66, 9.1], [-4.32, -2.49, 10.22], [-4.32, -0.83, 11.35], [-2.88, -1.66, 13.5], [-4.29, -0.86, 15.62], [-4.34, -2.51, 16.75], [-2.92, -1.66, 17.88], [-5.76, -3.32, 6.89], [-4.32, -4.15, 9.1], [-5.76, -4.98, 10.22], [-5.76, -3.32, 11.35], [-4.32, -4.16, 13.5], [-0.04, -3.34, 15.68], [-0.02, -4.99, 16.78], [-4.3, -4.21, 17.84], [-1.44, -0.83, 6.89], [-5.76, -1.66, 9.1], [-1.44, -2.49, 10.22], [-1.44, -0.83, 11.35], [-0.0, -1.66, 13.5], [-1.44, -0.86, 15.62], [-1.48, -2.52, 16.82], [-0.05, -1.65, 17.85], [-2.88, -13.3, 6.89], [-1.44, -14.13, 9.1], [-2.88, -14.96, 10.22], [-2.88, -13.3, 11.35], [-1.44, -14.13, 13.5], [-2.88, -13.27, 15.69], [-2.85, -0.01, 16.73], [-1.32, -14.17, 17.78], [-5.76, -13.3, 6.89], [-4.32, -14.13, 9.1], [-5.76, -14.96, 10.22], [-5.76, -13.3, 11.35], [-4.32, -14.13, 13.5], [-5.74, -13.27, 15.65], [-5.71, -0.03, 16.67], [-4.31, -14.23, 17.88], [-4.96, -0.24, 31.51], [-3.12, -13.6, 31.06], [-2.07, -0.94, 31.01], [-1.1, -13.7, 29.74], [-3.1, -12.33, 29.55], [-4.11, -14.46, 29.08], [-2.09, -0.87, 27.89], [-3.09, -3.03, 27.45], [-2.14, -12.83, 27.27], [-4.04, -14.31, 26.01], [-3.08, -1.59, 25.7], [-1.16, -0.08, 25.39], [-2.1, -12.74, 24.18], [-3.07, -14.92, 23.74], [-2.14, -2.25, 23.53], [-1.13, -0.01, 22.25], [-3.11, -13.48, 22.11], [-4.07, -0.69, 21.66], [-1.95, -2.08, 20.4], [-3.12, -11.83, 20.37], [-2.33, -14.06, 19.98], [-2.08, -3.98, 31.51], [-0.24, -2.38, 31.06], [-4.95, -4.68, 31.01], [-3.98, -2.47, 29.74], [-0.22, -1.11, 29.55], [-1.23, -3.23, 29.08], [-4.96, -4.61, 27.89], [-0.21, -6.77, 27.45], [-5.02, -1.61, 27.27], [-1.16, -3.09, 26.01], [-0.2, -5.33, 25.7], [-4.04, -3.82, 25.39], [-4.97, -1.5, 24.16], [-0.17, -3.64, 23.63], [-5.02, -5.98, 23.52], [-3.95, -3.77, 22.21], [-0.17, -2.38, 22.16], [-1.14, -4.5, 21.54], [-4.8, -5.84, 20.26], [-0.28, -0.42, 19.83], [-4.94, -2.77, 19.96], [-4.96, -7.72, 31.51], [-3.12, -6.12, 31.06], [-2.07, -8.42, 31.01], [-1.1, -6.22, 29.74], [-3.1, -4.85, 29.55], [-4.11, -6.97, 29.08], [-2.09, -8.35, 27.89], [-3.09, -10.51, 27.45], [-2.14, -5.35, 27.27], [-4.04, -6.83, 26.01], [-3.08, -9.07, 25.7], [-1.16, -7.56, 25.39], [-2.06, -5.23, 24.13], [-3.05, -7.37, 23.63], [-2.14, -9.69, 23.56], [-1.07, -7.51, 22.21], [-3.06, -6.14, 22.14], [-4.06, -8.24, 21.59], [-2.04, -9.7, 20.45], [-3.0, -4.19, 19.85], [-2.02, -6.73, 19.91], [-2.08, -11.46, 31.51], [-0.24, -9.86, 31.06], [-4.95, -12.16, 31.01], [-3.98, -9.96, 29.74], [-0.22, -8.59, 29.55], [-1.23, -10.71, 29.08], [-4.96, -12.09, 27.89], [-0.21, -14.25, 27.45], [-5.02, -9.09, 27.27], [-1.16, -10.57, 26.01], [-0.2, -12.81, 25.7], [-4.04, -11.3, 25.39], [-4.95, -8.96, 24.18], [-0.21, -11.12, 23.76], [-5.03, -13.47, 23.55], [-4.01, -11.22, 22.4], [-0.21, -9.85, 22.21], [-1.14, -11.98, 21.72], [-5.03, -13.31, 20.33], [-0.12, -8.1, 19.75], [-5.02, -10.4, 20.02]], "relaxed_positions_A": [[-4.32, -10.8, 6.89], [-2.88, -11.64, 9.1], [-4.32, -12.47, 10.22], [-4.32, -10.8, 11.35], [-2.88, -11.64, 13.5], [-4.3, -10.8, 15.74], [-4.32, -12.5, 16.89], [-2.96, -11.62, 18.12], [-1.44, -10.8, 6.89], [-5.76, -11.64, 9.1], [-1.44, -12.47, 10.22], [-1.44, -10.8, 11.35], [0.0, -11.64, 13.5], [-1.46, -10.81, 15.74], [-1.48, -12.48, 16.86], [-0.03, -11.68, 17.95], [-2.88, -8.31, 6.89], [-1.44, -9.14, 9.1], [-2.88, -9.97, 10.22], [-2.88, -8.31, 11.35], [-1.44, -9.14, 13.5], [-2.88, -8.34, 15.64], [-2.86, -9.96, 16.89], [-1.36, -9.02, 17.93], [-4.32, -5.81, 6.89], [-2.88, -6.65, 9.1], [-4.32, -7.48, 10.22], [-4.32, -5.82, 11.35], [-2.88, -6.65, 13.5], [-4.32, -5.79, 15.6], [-4.35, -7.45, 16.69], [-2.92, -6.6, 17.74], [-5.76, -8.31, 6.89], [-4.32, -9.14, 9.1], [-5.76, -9.97, 10.22], [-5.76, -8.31, 11.35], [-4.32, -9.14, 13.5], [-0.01, -8.33, 15.62], [-5.73, -9.97, 16.83], [-4.3, -9.0, 17.93], [-1.44, -5.81, 6.89], [-5.76, -6.65, 9.1], [-1.44, -7.48, 10.22], [-1.44, -5.82, 11.35], [0.0, -6.65, 13.5], [-1.42, -5.78, 15.61], [-1.44, -7.45, 16.69], [-0.02, -6.62, 17.83], [-2.88, -3.32, 6.89], [-1.44, -4.15, 9.1], [-2.88, -4.98, 10.22], [-2.88, -3.32, 11.35], [-1.44, -4.16, 13.5], [-2.87, -3.33, 15.62], [-2.84, -4.95, 16.73], [-1.41, -4.16, 18.07], [-4.32, -0.83, 6.89], [-2.88, -1.66, 9.1], [-4.32, -2.49, 10.22], [-4.32, -0.83, 11.35], [-2.88, -1.66, 13.5], [-4.29, -0.84, 15.62], [-4.34, -2.51, 16.72], [-2.93, -1.75, 17.91], [-5.76, -3.32, 6.89], [-4.32, -4.15, 9.1], [-5.76, -4.98, 10.22], [-5.76, -3.32, 11.35], [-4.32, -4.16, 13.5], [-0.02, -3.33, 15.64], [-0.01, -4.96, 16.76], [-4.29, -4.18, 17.85], [-1.44, -0.83, 6.89], [-5.76, -1.66, 9.1], [-1.44, -2.49, 10.22], [-1.44, -0.83, 11.35], [0.0, -1.66, 13.5], [-1.46, -0.86, 15.64], [-1.47, -2.53, 16.79], [-0.04, -1.65, 17.83], [-2.88, -13.3, 6.89], [-1.44, -14.13, 9.1], [-2.88, -14.96, 10.22], [-2.88, -13.3, 11.35], [-1.44, -14.13, 13.5], [-2.89, -13.29, 15.72], [-2.87, -0.04, 16.79], [-1.34, -14.23, 17.83], [-5.76, -13.3, 6.89], [-4.32, -14.13, 9.1], [-5.76, -14.96, 10.22], [-5.76, -13.3, 11.35], [-4.32, -14.13, 13.5], [-5.74, -13.27, 15.68], [-5.71, -0.02, 16.68], [-4.32, -14.27, 17.99], [-4.89, -0.05, 31.51], [-3.06, -13.41, 31.06], [-2.0, -0.75, 31.01], [-1.04, -13.5, 29.74], [-3.04, -12.14, 29.55], [-4.05, -14.26, 29.08], [-2.02, -0.68, 27.89], [-3.03, -2.84, 27.45], [-2.08, -12.64, 27.27], [-3.98, -14.12, 26.01], [-3.02, -1.39, 25.7], [-1.1, 0.11, 25.39], [-2.04, -12.55, 24.19], [-3.02, -14.71, 23.69], [-2.08, -2.06, 23.52], [-1.07, 0.17, 22.25], [-3.05, -13.37, 22.19], [-4.01, -0.51, 21.58], [-1.83, -1.81, 20.35], [-3.09, -11.55, 20.31], [-2.2, -13.69, 20.01], [-2.02, -3.79, 31.51], [-0.18, -2.19, 31.06], [-4.88, -4.49, 31.01], [-3.92, -2.28, 29.74], [-0.16, -0.91, 29.55], [-1.17, -3.04, 29.08], [-4.9, -4.42, 27.89], [-0.15, -6.58, 27.45], [-4.96, -1.41, 27.27], [-1.1, -2.9, 26.01], [-0.14, -5.13, 25.7], [-3.98, -3.63, 25.39], [-4.9, -1.32, 24.14], [-0.12, -3.47, 23.64], [-4.96, -5.79, 23.52], [-3.9, -3.59, 22.19], [-0.11, -2.19, 22.14], [-1.09, -4.29, 21.53], [-4.74, -5.67, 20.24], [-0.13, -0.21, 19.78], [-4.89, -2.62, 19.92], [-4.89, -7.53, 31.51], [-3.06, -5.93, 31.06], [-2.0, -8.23, 31.01], [-1.04, -6.02, 29.74], [-3.04, -4.66, 29.55], [-4.05, -6.78, 29.08], [-2.02, -8.16, 27.89], [-3.03, -10.32, 27.45], [-2.08, -5.15, 27.27], [-3.98, -6.64, 26.01], [-3.02, -8.88, 25.7], [-1.1, -7.37, 25.39], [-2.01, -5.05, 24.12], [-3.0, -7.19, 23.65], [-2.08, -9.51, 23.56], [-1.03, -7.32, 22.22], [-3.01, -5.93, 22.11], [-4.02, -8.05, 21.6], [-2.04, -9.5, 20.45], [-2.91, -3.94, 19.79], [-1.97, -6.51, 19.91], [-2.02, -11.27, 31.51], [-0.18, -9.67, 31.06], [-4.88, -11.97, 31.01], [-3.92, -9.76, 29.74], [-0.16, -8.4, 29.55], [-1.17, -10.52, 29.08], [-4.9, -11.9, 27.89], [-0.15, -14.06, 27.45], [-4.96, -8.89, 27.27], [-1.1, -10.38, 26.01], [-0.14, -12.62, 25.7], [-3.98, -11.11, 25.39], [-4.91, -8.78, 24.17], [-0.15, -10.95, 23.78], [-4.99, -13.29, 23.56], [-3.95, -11.05, 22.39], [-0.15, -9.64, 22.2], [-1.11, -11.75, 21.74], [-4.94, -13.1, 20.37], [-0.08, -7.95, 19.72], [-5.03, -10.25, 20.01]], "largest_force_eV_per_A": 0.069}, "run_times": ["structure search with the learned potential PET-MAD and D3 (180 atoms): 257 s on 16 vCPUs (AMD EPYC).", "r²SCAN+rVV10 relaxation of a slab in our DFT code, 3 runs (84 to 180 atoms): 31 to 1,262 s each on 16 vCPUs (AMD EPYC).", "r²SCAN+rVV10 single point of a slab in our DFT code, 3 runs (84 to 180 atoms): 22 to 259 s each on 16 vCPUs (AMD EPYC)."]}